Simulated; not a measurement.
{"formula": "La3Zn4Al2", "space_group": "C2/m", "property": "magnetic ground state among collinear orders", "method": {"name": "r²SCAN", "program": "dft", "known_error": "On metals with no moment on V to Ni or in an f shell in our tests, it told rightly whether a magnet has a net moment or is an antiferromagnet in 4 of 7, gave moments to 7 of 18 that have no magnetic order, and made weak magnets' moments several times too large. Its competing phases and elements may have used any of our builds. Put on one zero, their energies agreed within 0.13 meV per atom in nine of ten, but about one magnetic run in fifty ended in another state."}, "notes": ["The moments are spins alone, and a site's is that within a sphere whose radius is about 0.4 of its atom's shortest bond.", "A label such as La1 counts that element's sites, in the structure's order.", "The polarisation is averaged over about 0.1 eV.", "r²SCAN can give a metal moments that are too large, or that the real one lacks, and can choose the wrong order."], "caution": "Some of these results are doubtful; see the notes after them.", "structure": {"cell": {"a": 11.202, "b": 4.582, "c": 8.754, "beta": 109.28}, "sites": [["La", "2a", 0, 0, 0], ["La", "4i", 0.3533, 0, 0.3215], ["Zn", "4i", 0.0899, 0, 0.4178], ["Zn", "4i", 0.2767, 0, 0.9415], ["Al", "4i", 0.3545, 0, 0.6938]], "relaxed_in": "r²SCAN", "starting_structure": "a calculated one from the Alexandria database"}, "values": {"magnetic_order": "ferromagnetic", "kind_of_order_is_decided_in_this_method": true, "net_moment_μB_per_formula_unit": 1.35, "magnetisation_T": 0.074, "site_moments_μB": {"La1": 0.2, "La2": 0.09, "Zn2": 0.04}, "spin_polarisation_at_fermi_level_percent": 45, "list_of_orders": [{"order": "parallel spins", "energy_meV_per_magnetic_atom": 0}, {"order": "spins opposed in all of the La1–La1 pairs at 8.75 Å", "energy_meV_per_magnetic_atom": 10.5}, {"order": "no moments", "energy_meV_per_magnetic_atom": 34}]}, "ground_state": {"method": "r²SCAN", "program": "dft", "energy_above_hull_meV_per_atom": 32}, "notes_on_the_results": {"notes": ["By their coarse meshes of k-points, the list's energies can be several meV off.", "This is the lowest state found from eight collinear starts. The list's distances and energies, per magnetic atom, are from rougher runs with fewer k-points, on the structure relaxed from parallel spins. With the two compared states relaxed and with the full k-points, the best other state lies 9.4 meV per magnetic atom higher. Most of the moment lies outside the spheres of the atoms that count as magnetic, so these energies aren't couplings between those atoms' spins. The atoms that count as magnetic here are 1/3 of the La."]}}